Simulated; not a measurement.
{"material": "amorphous Zn₅₈Ga₃₂Si₁₀ oxide", "nominal_atomic_percent": {"Ga": 14.16, "O": 55.75, "Si": 4.42, "Zn": 25.66}, "how_its_cells_were_made": "The learned potential PET-MAD-S 1.6 cooled 6 melts of about 99 atoms (starting temperature 2900 to 3200 K) at 65 to 70 K/ps, with its pressure corrected to DFT's, to 45% of their starting temperature, and then to 300 K in a few ps. VASP, in r²SCAN+rVV10 without spin, then relaxed each glass's atoms and volume at 0 K. Springs kept the hot anions from pairing. So fast a quench leaves more disorder than a real glass has, and the composition may really crystallise or unmix.", "cell": "Number 3 of 6. One cell's values scatter about the glass's.", "atoms_in_the_cell": {"Ga": 14, "O": 54, "Si": 4, "Zn": 25}, "structure": {"method": "A learned potential's quench, last relaxed in r²SCAN+rVV10 by our DFT code.", "cubic_cell_side_angstrom": 10.569, "positions_angstrom": {"Ga": [[9.85, 0.92, 6.42], [1.04, 0.27, 3.94], [3.51, 4.29, 4.79], [7.16, 4.13, 1.12], [3.86, 0.28, 8.45], [2.63, 5.11, 1.66], [7.14, 7.75, 4.5], [5.93, 9.05, 10.16], [5.63, 1.71, 10.12], [6.61, 4.58, 4.21], [0.64, 0.52, 9.43], [10.2, 7.11, 7.76], [9.9, 5.24, 1.91], [2.23, 8.34, 8.84]], "O": [[8.55, 8.34, 3.38], [8.92, 3.51, 1.48], [3.71, 4.52, 0.27], [3.1, 3.93, 3.06], [0.46, 10.45, 5.58], [7.38, 9.15, 0.72], [3.76, 9.06, 1.66], [3.42, 2.65, 5.75], [9.85, 6.93, 9.54], [2.02, 5.14, 5.48], [0.26, 9.57, 2.81], [4.83, 0.58, 6.88], [1.01, 2.08, 10.39], [2.1, 0.71, 8.18], [5.96, 7.83, 3.16], [9.46, 0.55, 0.3], [1.5, 7.28, 7.51], [3.32, 1.95, 1.18], [7.6, 6.01, 4.9], [2.45, 7.32, 10.41], [8.22, 5.9, 1.21], [9.98, 4.62, 3.69], [6.47, 8.32, 6.17], [1.85, 3.85, 8.22], [4.28, 2.26, 8.95], [8.0, 0.87, 5.91], [9.78, 0.66, 8.23], [0.1, 2.64, 6.29], [5.83, 0.97, 4.25], [7.06, 1.42, 8.94], [6.25, 2.4, 1.06], [2.87, 0.14, 3.76], [6.64, 4.62, 9.94], [7.16, 6.61, 8.1], [9.94, 5.53, 6.92], [3.37, 6.68, 2.16], [5.1, 5.05, 5.17], [4.33, 6.08, 7.85], [3.84, 8.95, 8.29], [9.0, 8.32, 7.05], [5.09, 7.44, 0.07], [0.98, 9.32, 9.77], [0.95, 4.53, 1.29], [3.47, 7.99, 5.23], [8.4, 0.88, 3.33], [7.61, 3.03, 4.38], [6.99, 9.26, 8.53], [6.48, 3.59, 7.01], [10.52, 7.12, 2.02], [6.02, 4.59, 2.49], [0.09, 7.42, 4.63], [9.18, 3.84, 9.23], [0.64, 2.05, 3.39], [4.88, 10.55, 10.09]], "Si": [[3.65, 7.66, 0.89], [7.47, 8.06, 7.48], [7.34, 1.4, 4.45], [10.19, 8.16, 3.27]], "Zn": [[8.34, 5.74, 9.66], [9.51, 5.81, 5.12], [0.77, 3.68, 4.74], [9.66, 2.51, 10.57], [7.52, 3.32, 8.52], [4.48, 7.87, 6.81], [2.69, 3.09, 9.85], [0.33, 7.85, 0.29], [9.3, 2.68, 3.19], [7.27, 7.48, 1.76], [10.48, 3.94, 7.85], [6.69, 0.46, 7.24], [4.64, 3.23, 1.9], [4.93, 5.55, 9.68], [8.51, 10.36, 1.8], [1.51, 2.53, 1.73], [8.37, 10.56, 9.42], [1.79, 7.21, 5.39], [4.13, 8.17, 3.51], [3.48, 0.29, 1.91], [4.1, 0.8, 5.04], [4.86, 2.68, 7.1], [1.94, 2.24, 7.01], [6.01, 5.43, 6.95], [2.53, 5.44, 7.46]]}}, "density": {"method": "The volume that VASP's r²SCAN+rVV10 gave after the learned potential's quench.", "known_error": "It was 4% from the measured density (root mean square) in 45 oxide glasses and dense films.", "g_per_cm3": 5.04}, "thermal_conductivity": {"method": "Calculated by the harmonic theory of Allen and Feldman, in r²SCAN+rVV10 without spin, by our plane-wave PAW DFT code. That relaxed the cell's atoms again at its volume, to 0.003 eV/Å, and found its force constants by perturbation theory, at 500 eV and Γ. They were interpolated to 4×4×4 wavevectors, with the long-ranged forces of the Born charges. A mode's diffusivity sums its couplings to the others by the heat flux, and we gave that sum's delta function a Gaussian's standard deviation of 1.1 meV, which is four spacings of the lower half of the modes. The modes have Bose–Einstein statistics, and the structure is frozen at every temperature. Anharmonicity, the long free paths of sound waves, any electrons' heat and a film's interfaces are left out.", "known_error": "It usually reads low, and it failed its check on films. For about 55 bulk oxide glasses at room temperature, it gave a median 0.8 of the measured value, and 0.65 to 1.1 for eight in ten. About a quarter of those were measured as diffusivities, which we multiplied by our own heat capacities. For 19 oxide and nitride films the median was 0.8 too, but that range was 0.5 to 1.6, and it predicted the changes between one laboratory's films no better than assuming none. In–Zn and In–Ga–Zn oxides read 0.45 to 0.75, and no oxide of Hf or Zr could be checked. Other temperatures are nearly unchecked, and the cold values can be much lower still, as Si₃N₄'s was at 100 K.", "at_300_k_w_per_m_k": 0.726, "along_x_y_and_z_at_300_k_w_per_m_k": [0.81, 0.647, 0.722], "by_temperature_w_per_m_k": {"100 K": 0.446, "150 K": 0.567, "200 K": 0.642, "250 K": 0.692, "300 K": 0.726, "400 K": 0.768, "500 K": 0.791, "600 K": 0.804}}, "dielectric_response": {"method": "Perturbation theory in r²SCAN+rVV10 by our DFT code, on a shifted 2×2×2 mesh, with the ions' part from the harmonic modes at Γ. One soft mode can dominate that part in a cell.", "known_error": "These weren't themselves checked against measurements. In 356 oxide cells both constants were a median 2% above those of a method in VASP, whose static constant erred by about 25% against measured oxides. That one was 1.6 to 1.8 times too high for five of nine films with much La or Zr, and only 0.4 to 0.6 of the four highest measured constants, those of Nb₂O₅, SrTa₂O₆, LaLuO₃ and a bismuth borate.", "electronic_dielectric_constant": 3.59, "static_dielectric_constant": 11.6, "mean_born_charges_e": {"Ga": 2.83, "O": -1.94, "Si": 3.2, "Zn": 2.09}}, "run_times": ["r²SCAN+rVV10 relaxation, perturbation theory with a field and Allen–Feldman sums in our DFT code (97 atoms): 557 s on 16 vCPUs (AMD EPYC)."]}